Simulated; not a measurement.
{"material": "amorphous SiO₂/largely crystalline HfO₂ with an oxide layer of 75% Zr and 25% Gd", "family": "dipole layers between amorphous silica and largely crystalline hafnia", "design": {"dopant": "Gd", "codopant": "Zr", "share": 75}, "added_cations_1e14_per_cm2": {"Gd": 1.81, "Zr": 5.44}, "method": "Learned potentials made this structure. NEP89 quenched the two films, and PET-MAD relaxed them, and then, with every mass set to 25 u, melted the middle of the stack at 5000 K, held it at 3200 K for 4.5 ps, cooled it to 1400 K in 9 ps and then to 100 K, and relaxed it. r²SCAN in VASP at 420 eV (PAW, Γ point, dipole correction) then relaxed it for up to 12 steps, towards 0.12 eV/Å. Atoms tagged 0 stayed where the potentials put them, and those tagged 2 moved as one body. A threshold shift is the vacuum step of a blank, which is the same stack with a layer of HfO₂, less this stack's. The learned potential is poor for open 4f shells, so it melted Y in place of Gd, and only the DFT relaxation tells the two apart. There Gd is trivalent, with its 4f electrons held in the core, so their levels are left out of the gap. Our DFT code has no PAW file of Eu, Gd or Yb with 4f in the core, so VASP calculated these cells. The undoped ones are our DFT code's.", "check_against_measurements": "This method missed its check: for six elements, differences between mean shifts were 0.32 V off, where 0.25 was allowed and predicting no change gives 0.44. That supports a large change's direction, and not its size. The other quantities are unchecked. Measured with Gd alone, in other stacks: about −0.35 V from a cap of unknown dose, though +0.11 V without the gate's silicon overlayer (Caraveo-Frescas et al., Applied Physics Letters, 2012). No measured shift was compared for Zr.", "limits": "There is no silicon channel, gate metal or fixed charge, and the layer was put at the interface by hand. The potentials have no explicit long-range electrostatics. PET-MAD's energies favour large dipoles more than r²SCAN's do, so it probably exaggerates differences between layers. The slab's free faces can set its gap. The melt's height is fixed by an assumed volume for each oxide, which the added thickness mostly repeats.", "note": "This is one small glass. Its step scatters from glass to glass by 0.6 to 1.2 V, depending on the layer, so only the mean of many is a prediction. A state's shares are of its weight inside VASP's PAW spheres, and another division would give other shares.", "zero_of_the_shifts": "The blank only adds HfO₂ to HfO₂, which should shift nothing, yet its vacuum step lies 0.26 ± 0.05 V from that of the stack with no layer, for an unknown cause. So the zero of these shifts is unsure by about that much, and those from the blank were mostly more negative than the measured ones. This layer's mean shift is negative from the blank and positive from the stack with no layer, so the calculation doesn't show which way it moves a threshold.", "threshold_shift_of_all_cells_V": {"mean": -0.094, "standard_error": 0.072, "cells": 128, "mean_from_the_stack_with_no_layer": 0.171}, "r2SCAN": {"vacuum_step_hafnia_less_silica_eV": -1.69, "slab_gap_eV": 4.141, "highest_filled_state_shares": {"Si": 0.0, "O": 0.91, "Hf": 0.0, "Zr": 0.02, "Gd": 0.07}, "lowest_empty_state_shares": {"Si": 0.0, "O": 0.15, "Hf": 0.14, "Zr": 0.69, "Gd": 0.02}, "threshold_shift_V": -0.615, "largest_force_left_eV_per_angstrom": 0.115, "dopants": {"Gd": {"effective_coordination_number": 4.64, "oxygen_bond_angstrom": 2.284, "share_of_its_oxygens_on_Si": 0.64, "share_of_its_oxygens_on_Hf": 0.27}, "Zr": {"effective_coordination_number": 5.24, "oxygen_bond_angstrom": 2.091, "share_of_its_oxygens_on_Si": 0.48, "share_of_its_oxygens_on_Hf": 0.44}}, "Si_O_Si_bridges": 42, "oxygens_on_one_Si": 13, "O_O_bonds": 0}, "structure_from_the_learned_potentials": {"cell_angstrom": [10.5, 10.5, 29.0], "elements": "Si O Si Si Si O O Si O O Si O O O O O Si O Si O O O O Si O Si Si O O O O Si O O O Si Si Si O O O Si Si Si Si O Si O O O O O O Si O O Si O O O O O O O O O Si O O Si O O Hf Hf O O O O Hf O Hf O O O O O O O Hf O O O O Hf Hf O O O Hf Hf O O Hf Hf O O O Hf O O O O O O O Hf Hf O Hf O O O O O O O O Hf O Hf O Hf Hf O O Hf O Hf O Hf O Hf Hf O O O O Zr Zr Zr O Zr Gd O Zr O O O O Zr Gd O O O O O O", "tags": "00010100000110000111010101100011010000111011011010101100001101001110101121222121112211121121222212212221221122112221221111221112121121122122111111111111111111111111111", "positions_angstrom": [[4.517, 4.554, 6.164], [3.075, 4.313, 6.857], [4.161, 9.939, 6.181], [7.627, 9.85, 14.742], [8.043, 7.101, 6.247], [4.016, 1.175, 10.191], [4.951, 3.144, 5.507], [3.866, 0.668, 8.662], [1.1, 3.578, 8.524], [8.564, 9.489, 8.612], [5.426, 1.963, 6.524], [8.992, 0.688, 10.64], [0.518, 4.58, 12.647], [9.339, 2.092, 8.252], [1.422, 2.11, 6.417], [8.844, 5.83, 5.65], [1.598, 0.598, 6.997], [6.928, 0.678, 15.413], [3.541, 2.469, 11.071], [7.575, 8.998, 11.078], [9.036, 8.365, 6.308], [5.934, 5.25, 12.381], [6.899, 2.22, 7.09], [0.366, 5.915, 13.573], [2.257, 0.732, 8.476], [6.346, 9.586, 11.995], [8.825, 9.672, 10.231], [7.51, 6.721, 7.744], [4.508, 1.939, 7.878], [8.569, 0.456, 6.355], [3.764, 8.074, 13.665], [0.715, 8.577, 11.849], [5.689, 4.797, 7.271], [3.85, 6.445, 11.419], [2.621, 10.382, 5.962], [6.006, 6.187, 8.043], [9.541, 4.578, 6.366], [8.461, 1.982, 6.871], [4.979, 8.852, 11.5], [5.729, 5.889, 9.641], [10.221, 8.863, 10.626], [9.264, 9.726, 7.145], [5.021, 5.354, 11.049], [3.728, 7.957, 12.022], [1.624, 3.633, 6.971], [0.027, 1.97, 12.648], [10.377, 0.621, 13.598], [5.227, 0.574, 5.709], [8.745, 0.519, 13.701], [0.638, 4.596, 6.106], [4.403, 3.827, 10.796], [5.017, 7.252, 7.322], [0.645, 9.778, 13.002], [3.747, 2.302, 14.038], [9.304, 4.631, 7.999], [4.519, 5.859, 5.173], [5.155, 7.275, 5.696], [0.322, 10.137, 7.19], [8.944, 8.871, 14.653], [6.332, 0.675, 11.99], [6.736, 7.377, 5.312], [7.304, 5.26, 19.921], [4.384, 8.617, 5.274], [4.37, 9.854, 7.82], [0.321, 7.196, 12.573], [9.911, 3.443, 10.528], [0.552, 3.249, 11.746], [8.979, 3.137, 5.849], [2.297, 8.536, 11.478], [10.008, 3.449, 8.884], [3.704, 1.819, 12.54], [6.52, 9.155, 13.642], [3.735, 2.812, 22.307], [2.049, 6.454, 19.652], [8.978, 1.402, 21.822], [3.737, 1.44, 23.781], [1.988, 3.93, 22.005], [6.985, 6.435, 15.11], [0.236, 2.816, 22.302], [5.484, 4.918, 18.277], [5.504, 1.062, 19.737], [3.681, 1.072, 15.149], [5.484, 1.402, 21.821], [3.733, 6.7, 23.752], [2.5, 3.255, 14.436], [2.049, 7.978, 18.337], [3.635, 10.49, 19.703], [1.99, 9.187, 21.993], [5.523, 6.391, 19.712], [8.953, 10.164, 18.103], [7.236, 4.261, 23.826], [0.338, 5.278, 19.69], [3.732, 4.258, 23.827], [0.238, 8.07, 22.273], [5.484, 5.408, 23.391], [8.984, 3.927, 22.01], [8.835, 7.627, 17.961], [3.741, 9.496, 23.811], [8.988, 0.146, 23.399], [0.179, 8.979, 18.233], [5.483, 3.928, 22.015], [0.238, 4.261, 23.82], [7.238, 8.067, 22.277], [3.825, 3.808, 18.627], [0.235, 6.7, 23.745], [5.481, 6.655, 21.799], [4.389, 5.856, 15.38], [8.994, 6.384, 19.627], [5.493, 9.185, 21.996], [1.988, 6.66, 21.795], [8.987, 2.466, 18.201], [6.854, 3.547, 16.289], [7.233, 1.442, 23.782], [0.24, 9.498, 23.811], [0.237, 1.441, 23.772], [8.986, 1.092, 19.676], [3.74, 8.068, 22.275], [7.233, 6.701, 23.754], [7.188, 9.074, 18.332], [5.504, 7.706, 18.146], [7.976, 3.616, 13.416], [5.552, 2.388, 18.224], [8.98, 6.657, 21.796], [7.242, 9.497, 23.816], [1.652, 6.126, 14.556], [3.795, 2.496, 20.198], [0.328, 10.479, 19.738], [1.987, 5.408, 23.384], [0.113, 7.8, 20.018], [7.233, 2.814, 22.308], [0.184, 2.524, 20.16], [7.273, 3.816, 18.402], [8.985, 5.408, 23.386], [8.963, 4.991, 18.004], [7.268, 7.806, 20.066], [5.49, 0.146, 23.4], [1.991, 1.404, 21.82], [0.101, 3.732, 18.346], [8.988, 9.185, 21.994], [1.991, 0.146, 23.397], [1.959, 2.49, 18.357], [1.951, 1.11, 19.788], [3.857, 8.968, 18.302], [3.832, 8.653, 16.248], [0.811, 3.534, 16.425], [7.217, 10.475, 19.904], [5.51, 10.314, 18.006], [5.236, 7.676, 15.149], [6.616, 4.582, 14.227], [5.658, 1.959, 16.17], [7.232, 2.524, 20.124], [1.953, 1.862, 16.302], [8.022, 1.927, 12.058], [3.837, 7.81, 20.115], [2.666, 4.923, 15.782], [0.75, 0.738, 14.97], [7.037, 8.796, 16.131], [2.372, 5.212, 17.863], [0.292, 8.215, 16.332], [8.811, 7.307, 15.796], [1.902, 9.094, 15.238], [3.701, 5.291, 20.046], [9.597, 5.944, 14.561], [5.199, 2.977, 14.337], [1.846, 10.456, 17.366], [3.694, 3.181, 16.651], [1.962, 2.9, 11.054]]}, "structure_after_r2SCAN": {"cell_angstrom": [10.5, 10.5, 29.0], "elements": "Si O Si Si Si O O Si O O Si O O O O O Si O Si O O O O Si O Si Si O O O O Si O O O Si Si Si O O O Si Si Si Si O Si O O O O O O Si O O Si O O O O O O O O O Si O O Si O O Hf Hf O O O O Hf O Hf O O O O O O O Hf O O O O Hf Hf O O O Hf Hf O O Hf Hf O O O Hf O O O O O O O Hf Hf O Hf O O O O O O O O Hf O Hf O Hf Hf O O Hf O Hf O Hf O Hf Hf O O O O Zr Zr Zr O Zr Gd O Zr O O O O Zr Gd O O O O O O", "tags": "00010100000110000111010101100011010000111011011010101100001101001110101121222121112211121121222212212221221122112221221111221112121121122122111111111111111111111111111", "positions_angstrom": [[4.517, 4.554, 6.164], [3.075, 4.313, 6.857], [4.161, 9.939, 6.181], [7.881, 9.837, 14.539], [8.043, 7.101, 6.247], [4.095, 1.11, 10.171], [4.951, 3.144, 5.507], [3.866, 0.668, 8.662], [1.1, 3.578, 8.524], [8.564, 9.489, 8.612], [5.426, 1.963, 6.524], [9.277, 0.608, 10.64], [0.778, 4.624, 12.482], [9.339, 2.092, 8.252], [1.422, 2.11, 6.417], [8.844, 5.83, 5.65], [1.598, 0.598, 6.997], [7.157, 0.654, 15.219], [3.633, 2.434, 10.993], [7.811, 8.921, 11.062], [9.036, 8.365, 6.308], [6.066, 5.201, 12.3], [6.899, 2.22, 7.09], [0.63, 5.943, 13.413], [2.257, 0.732, 8.476], [6.524, 9.524, 11.861], [9.015, 9.614, 10.185], [7.51, 6.721, 7.744], [4.508, 1.939, 7.878], [8.569, 0.456, 6.355], [3.954, 8.12, 13.518], [0.927, 8.59, 11.657], [5.689, 4.797, 7.271], [3.931, 6.387, 11.394], [2.621, 10.382, 5.962], [6.006, 6.187, 8.043], [9.541, 4.578, 6.366], [8.461, 1.982, 6.871], [5.197, 8.744, 11.333], [5.782, 5.877, 9.626], [10.42, 8.773, 10.425], [9.264, 9.726, 7.145], [5.103, 5.308, 11.014], [3.898, 7.94, 11.886], [1.624, 3.633, 6.971], [0.18, 2.019, 12.58], [10.569, 0.624, 13.436], [5.227, 0.574, 5.709], [8.935, 0.51, 13.558], [0.638, 4.596, 6.106], [4.492, 3.79, 10.732], [5.017, 7.252, 7.322], [0.838, 9.828, 12.761], [3.985, 2.282, 13.896], [9.304, 4.631, 7.999], [4.519, 5.859, 5.173], [5.155, 7.275, 5.696], [0.322, 10.137, 7.19], [9.17, 8.818, 14.352], [6.494, 0.612, 11.812], [6.736, 7.377, 5.312], [7.586, 5.262, 19.645], [4.384, 8.617, 5.274], [4.37, 9.854, 7.82], [0.565, 7.234, 12.437], [9.956, 3.438, 10.52], [0.69, 3.26, 11.654], [8.979, 3.137, 5.849], [2.51, 8.564, 11.29], [10.008, 3.449, 8.884], [3.825, 1.745, 12.433], [6.691, 9.132, 13.508], [4.026, 2.775, 22.008], [2.34, 6.46, 19.362], [9.269, 1.364, 21.523], [4.028, 1.402, 23.482], [2.278, 3.893, 21.706], [7.254, 6.455, 14.934], [0.527, 2.778, 22.003], [5.765, 4.921, 18.019], [5.771, 1.054, 19.474], [3.896, 1.053, 15.006], [5.774, 1.364, 21.522], [4.023, 6.662, 23.453], [2.754, 3.274, 14.252], [2.333, 8.029, 18.092], [3.917, 10.494, 19.436], [2.281, 9.149, 21.694], [5.814, 6.381, 19.43], [9.235, 10.175, 17.852], [7.526, 4.223, 23.526], [0.634, 5.29, 19.389], [4.022, 4.22, 23.528], [0.529, 8.033, 21.974], [5.774, 5.371, 23.092], [9.274, 3.89, 21.711], [9.122, 7.644, 17.742], [4.032, 9.459, 23.512], [9.279, 0.108, 23.1], [0.458, 8.999, 18.009], [5.774, 3.89, 21.716], [0.528, 4.223, 23.521], [7.529, 8.029, 21.978], [4.108, 3.822, 18.385], [0.525, 6.662, 23.446], [5.772, 6.618, 21.5], [4.695, 5.853, 15.135], [9.28, 6.375, 19.359], [5.783, 9.147, 21.697], [2.278, 6.622, 21.496], [9.258, 2.468, 17.938], [7.094, 3.512, 16.085], [7.523, 1.405, 23.484], [0.53, 9.46, 23.512], [0.528, 1.404, 23.473], [9.263, 1.089, 19.404], [4.03, 8.03, 21.976], [7.523, 6.663, 23.455], [7.482, 9.081, 18.094], [5.802, 7.717, 17.879], [8.22, 3.647, 13.28], [5.816, 2.411, 18.011], [9.27, 6.619, 21.497], [7.533, 9.46, 23.517], [1.933, 6.169, 14.37], [4.073, 2.48, 19.924], [0.587, 10.48, 19.51], [2.278, 5.371, 23.085], [0.405, 7.783, 19.755], [7.523, 2.776, 22.009], [0.454, 2.512, 19.88], [7.548, 3.815, 18.15], [9.276, 5.37, 23.087], [9.226, 4.994, 17.754], [7.549, 7.796, 19.8], [5.781, 0.108, 23.101], [2.282, 1.366, 21.521], [0.35, 3.737, 18.097], [9.278, 9.148, 21.695], [2.281, 0.108, 23.098], [2.229, 2.561, 18.132], [2.219, 1.097, 19.478], [4.157, 8.968, 18.073], [4.108, 8.68, 16.047], [1.06, 3.573, 16.202], [7.493, 10.48, 19.629], [5.79, 10.333, 17.743], [5.525, 7.694, 14.968], [6.848, 4.578, 14.122], [5.888, 1.9, 15.994], [7.524, 2.515, 19.854], [2.171, 1.891, 16.098], [8.158, 1.955, 11.892], [4.134, 7.793, 19.831], [2.968, 4.944, 15.553], [0.971, 0.723, 14.792], [7.344, 8.807, 15.94], [2.698, 5.27, 17.605], [0.544, 8.278, 16.104], [9.093, 7.322, 15.592], [2.203, 9.104, 14.97], [3.986, 5.292, 19.786], [9.877, 5.926, 14.413], [5.458, 2.91, 14.147], [2.075, 10.545, 17.23], [3.965, 3.192, 16.429], [2.062, 2.85, 10.925]]}, "run_times": ["melt and quench of 2 cells with the learned potential PET-MAD, 64 runs (167 atoms): 2,199 to 8,080 s each on 4 vCPUs (AMD EPYC, Intel Xeon).", "r²SCAN relaxation in VASP, 128 runs (167 atoms): 835 to 5,429 s each on 16 vCPUs (AMD EPYC, Intel Xeon).", "HSE06 single point in VASP, 4 runs (167 atoms): 1,705 to 3,071 s each on 16 vCPUs (AMD EPYC, Intel Xeon)."]}